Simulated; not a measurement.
{"formula": "P", "space_group": "P-1", "property": "point defect", "of": {"defect": "N on P's site", "site": ["P", "2i", 0.0379, 0.1029, 0.3457]}, "method": {"name": "r²SCAN+rVV10 supercell at one k-point, searched from several starting structures in PBEsol, corrected for its size, and set against HSE06's band edges", "program": "VASP 6.6.1, with our DFT code for the band edges and the permittivity, and pydefect 0.10.1 for the correction"}, "notes": ["Only the nearest neighbours are listed, so longer bonds may be left out.", "The remaining notes are on the crystal's structure and ground state.", "The gap in r²SCAN+rVV10 is typically 20 to 30% too narrow, by our tests."], "caution": "Some of these results are doubtful; see the notes after them.", "structure": {"cell": {"a": 7.134, "b": 11.684, "c": 12.376, "alpha": 105.01, "beta": 107.13, "gamma": 96.34}, "sites": [["P", "2i", 0.0042, 0.4296, 0.3366], ["P", "2i", 0.0362, 0.9495, 0.4209], ["P", "2i", 0.0379, 0.1029, 0.3457], ["P", "2i", 0.0369, 0.4732, 0.7955], ["P", "2i", 0.0467, 0.9887, 0.8463], ["P", "2i", 0.0822, 0.4172, 0.0656], ["P", "2i", 0.1193, 0.8342, 0.9082], ["P", "2i", 0.181, 0.2699, 0.1344], ["P", "2i", 0.2305, 0.6585, 0.3328], ["P", "2i", 0.2344, 0.8273, 0.6478], ["P", "2i", 0.2422, 0.7243, 0.7733], ["P", "2i", 0.2506, 0.1858, 0.6565], ["P", "2i", 0.2574, 0.7756, 0.2233], ["P", "2i", 0.2898, 0.3689, 0.3291], ["P", "2i", 0.2981, 0.2406, 0.8481], ["P", "2i", 0.3635, 0.0808, 0.9054], ["P", "2i", 0.3842, 0.6705, 0.089], ["P", "2i", 0.4038, 0.499, 0.129], ["P", "2i", 0.4627, 0.5449, 0.3249], ["P", "2i", 0.4889, 0.9737, 0.7723], ["P", "2i", 0.489, 0.0825, 0.65]], "relaxed_in": "r²SCAN+rVV10", "starting_structure": "a calculated one from the Materials Project"}, "values": {"stable_charges": null, "transition_levels": null, "formation_energy_with_fermi_level_at_valence_band_top_eV": null, "formation_energy_with_fermi_level_in_mid_gap_eV": null}, "ground_state": {"method": "r²SCAN+rVV10", "program": "our DFT code", "energy_above_hull_meV_per_atom": 0, "magnetic_order": "none"}, "notes_on_the_results": {"notes": ["Charges from +2 to −2 were calculated, in a supercell of 84 atoms whose images lie 12.4 Å apart. There, at one mean-value k-point, away from Γ, VASP relaxed 18 defect structures with PBEsol, and then, with r²SCAN+rVV10, the best at each charge that the defect held. A relaxation stops, often at its first step in the second functional, once it is predicted to gain under 4 meV more in the first or 8 meV in the second, and that gain is counted. One that runs out of steps may have up to 50 meV left. The size correction (after Kumagai and Oba) uses a static permittivity of 6.2 to 10.4 by axis. Of three sites it is on the one that is lowest at a charge of 0, by 0.56 and 0.66 eV in PBEsol. Its other charges were started only there, and on another site its levels may differ. Of the 21 sites that P has, only three were calculated.", "The band edges are HSE06's, by our DFT code, 2.3 eV apart. Aligned by the mean electrostatic potential, HSE06's valence-band top lies 0.29 eV below r²SCAN+rVV10's, and its conduction-band bottom 0.22 eV above r²SCAN+rVV10's, whose gap is 1.84 eV with the supercell's settings. Unless it is said below, a deep level stays put while those edges move, so its depth changes by that edge's shift.", "The defect's levels aren't settled, since at a charge of +2 the whole cell rearranged. Started from the same rearrangement, the perfect supercell gains nothing that matters in PBEsol, so the rearrangement is the defect's own, and reaches too far for this cell.", "The study goes on without counting those runs of the defect, so none of the numbers below is settled. The states that are counted give no level in the gap.", "At a charge of 0, it has 3 P at 1.75 Å, where P had 3 P at 2.21 Å, and lies 0.5 Å off the site.", "Formation energy, not settled: 1.02 eV with the Fermi level in mid-gap (1.02 eV at the valence-band top and 1.02 eV at the conduction-band bottom), under the conditions of growth that favour the defect most, with chemical potentials, counted from the elements at 0 K, of −1.03 eV for N and 0.00 eV for P, in equilibrium with N₂ gas at 1000 K and 1 bar.", "At a charge of +2 at least one starting structure didn't settle, or rearranged the whole cell, and is left out.", "These further numbers aren't settled. Another state at a charge of +2 isn't counted, since the whole cell rearranged. If it is counted, then by r²SCAN+rVV10's own states, at +2, +1, 0, −1 and −2, the uncounted state at a charge of +2 misses being stable by 0.72 eV. A carrier in a wide orbital is counted from its band edge there, and moves with it from r²SCAN to HSE06. The energy of so spread a hole depends on the cell. At its one k-point, the perfect crystal's highest filled level lies 0.09 eV below the valence-band top."], "on_the_method": {"known_error": "This sort of defect wasn't checked systematically, but donors' levels deeper than 0.1 eV were 0.4 eV from measured ones on average, and anion vacancies' 0.6 eV; formation energies were 0.5 eV off for Schottky and Frenkel pairs, nearly all in halides, and a like calculation of neutral oxygen vacancies was 0.8 eV off."}}, "run_times": {"this_property": ["Our DFT code, r²SCAN single point, 2 runs (42 atoms): 10 s (12 k-points) and 19 s (48 k-points) on 16 vCPUs (AMD EPYC).", "Our DFT code, r²SCAN single point with band energies, 4 runs (42 atoms, 12 k-points): from 16 s (bands at 15 k-points) to 51 s (bands at 74 k-points) on 16 vCPUs (AMD EPYC), summing to 2.4 min.", "Our DFT code, HSE06 single point with band energies (42 atoms, 6 k-points, bands at 8 k-points): 7.3 min on 32 vCPUs (AMD EPYC).", "Our DFT code, r²SCAN single point with band energies (42 atoms, 24 k-points, bands at 4 k-points): 14 s on 16 vCPUs (AMD EPYC).", "Our DFT code, r²SCAN DFPT Γ-point phonons, permittivity and Born charges with their ground state (42 atoms, 24 k-points, further k-points of its own for the field's response): 6.0 min on 16 vCPUs (AMD EPYC).", "pydefect, finite-size charge corrections, 18 runs: 2 to 4 s each on 4 vCPUs, summing to 57 s.", "Its runs, timed or not, include those on the perfect crystal, and any on an element, but not those behind its hull of competing phases."]}}